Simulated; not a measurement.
{"fragment": "Ni(Me-amd)2", "formula": "NiC8H18N4", "covered_by": "H*, 4 in the cell, or 2.6 a nm²", "abbreviations": {"Me-amd": "N,N'-dimethylacetamidinate, C4H9N2"}, "face": "NiSi(111)", "about": "Part of a network of reactions for the thermal atomic layer deposition of NiSi on itself. The slab was cut from the crystal at rev-vdW-DF2's lattice (a = 5.156, b = 3.364, c = 5.600 Å), and is 8.2 Å thick, with its lowest 57% of atoms held and Ni and Si outermost. In rev-vdW-DF2 it had the lowest surface energy, by only 1 to 3%, of 39 endings of 9 low-index faces that aren't polar, each in its smallest cell, at chemical potentials midway between those of the film's equilibria with its two neighbouring solids. In rev-vdW-DF2's tests of this slab with Cl, CO and an adatom, a finer k-mesh than the energies' moved an energy of adsorption by up to 0.01 eV (0.8%), a wider cell (where the site was the same) by 0.009 eV (0.7%), and more held layers by 0.03 eV (2.3%), where the percentages are of those energies' mean size.", "method": "Plane-wave PAW DFT in our DFT code. rev-vdW-DF2 made the structures and vibrations, from starts that learned potentials proposed, and r²SCAN+rVV10, optB88-vdW and RPBE are single points on those structures. optB88-vdW is close kin to rev-vdW-DF2, so their agreement shows little. RPBE has no dispersion, so it binds large fragments too weakly, to the slab and to each other. A star marks what is adsorbed. Energies are electronic, with no zero-point energy unless they say so. PET-MAD ran with D3 dispersion. The slab is Ni56Si64, with its lowest 68 atoms held, in a cell of 1.54 nm² by 25 Å, with a dipole correction. Its k-mesh is 2×2 shifted for structures and 3×3 shifted for energies, which are extrapolated from a Gaussian smearing of 0.2 eV. Each energy had a search for lower electronic states. rev-vdW-DF2's also tested for a magnet, and the other methods have spin only where it found one. In a bond or a structure the slab's atoms are marked (s) and the layer's (l), and z is from the slab's highest atom under the layer alone. Atoms count as bonded within 1.22 times the sum of their covalent radii plus 0.1 Å, and hollows of different stacking aren't told apart. Wavenumbers are with the slab held still, so by the reduced mass the stretch of a bond to one of its atoms is too low, by up to about half where that atom is much the lighter. The layer is held still too, so the stretch of a heavy atom's bond to one of its light atoms can be several times too low. The layer's copies are spectators, and whatever the equation names is added to them. Every structure has that same count, which stay whole on the slab but are arranged anew, and its energy is taken against the layer alone, as its own search arranged it, which needn't be the lowest way. What is added can squeeze the spectators into the rest of a small cell, which can cost more than on a wide face at this coverage. Only a metal atom that is added, bare or in a complex, may bond to spectators, and not if one of its ligands is their like. Any other bond to one counts as another species, and so as another step. Whether such a layer would form, or last at a process's temperature, isn't tested here.", "the_layer_alone_in_rev-vdW-DF2": {"copies_by_their_bonds": {"H to 1 Si": 4}}, "known_errors": ["Against 9 binding energies of H, O and small molecules on Ru, Rh and Ir, derived from measurements, the mean absolute error was 0.33 eV (29% of the mean size) in rev-vdW-DF2, 0.49 (43%) in r²SCAN+rVV10, 0.33 (29%) in optB88-vdW and 0.29 (25%) in RPBE. In rev-vdW-DF2, all of them were too strong. RPBE's error is mostly that of NH₃ and two alkanes, which it binds too weakly or not at all. In rev-vdW-DF2, 7 differences between them of over 0.2 eV (0.61 on average) were 25% off, and 100% had the right sign. So rev-vdW-DF2 missed our pass mark (0.2 eV and 25%, with differences under 50% off and 85% right in sign). Trends between faces are barely tested. No measured case had a halogen, a precursor or a large ligand, or was on Mo or a compound.", "In all 26 whole reactions that were checked against tabulated enthalpies (of metal halides, carbonyls and RuO₄), all four methods put the way from the gaseous precursor to the film too far uphill, by a mean 1.6 to 1.9 eV a molecule (47% to 57% of the mean size). Their spread doesn't show this error, and how it's shared among the steps is unknown.", "That check is of clean faces. Among spectators only two values were checked, water's binding among O on Ru and CO's barrier to burning among O on Rh (with 0.44 of a layer, against the measured 0.5), and the mean absolute error was 0.18 eV (20% of the mean size) in rev-vdW-DF2, 0.33 (37%) in r²SCAN+rVV10, 0.18 (21%) in optB88-vdW and 0.27 (30%) in RPBE. These are too few for a pass.", "A lower arrangement may exist. A fragment that is no step's reactant has seldom had such a start.", "Of 161 random states and tops on covered faces, a search twice as long from another seed found one lower by over 0.1 eV for 29 (18%), by 1.12 eV at most, and only a higher one for 25. It found one for 1 of the 2 that had none.", "In 14 random cases with no spin in the narrower cells, VASP's r²SCAN+rVV10 gave the saddles' heights over their two ends within 0.008 eV of this program's on average (1.0% of their mean size), and 0.04 eV at worst."], "search": "The learned potential PET-MAD relaxed 56 starts, and then 32 changes to the lowest. The starts brought the free molecule down onto the layer or into a hole in it, or took its poses from the clean face, so a lower form may lie behind a barrier. Another learned potential relaxed the lowest again. DFT relaxed 3 of the proposed structures.", "reaction": "Ni(Me-amd)2(g) → Ni(Me-amd)2*", "its_energy_eV": {"covered": {"rev-vdW-DF2": -4.5, "r²SCAN+rVV10": -4.95, "optB88-vdW": -4.61, "RPBE": -1.91, "range": "3.04 eV, 76% of their mean size (0.45 eV without RPBE)", "signs": "agree"}, "clean": {"rev-vdW-DF2": -4.87, "r²SCAN+rVV10": -5.34, "optB88-vdW": -4.96, "RPBE": -2.36}}, "rise_from_the_clean_face_eV": {"rev-vdW-DF2": 0.37, "r²SCAN+rVV10": 0.38, "optB88-vdW": 0.36, "RPBE": 0.45, "range": "0.09 eV, 23% of their mean size (0.02 eV without RPBE)", "signs": "agree"}, "entrance": "PET-MAD pressed the molecule through the layer onto the slab and lifted it off in several ways, and DFT relaxed only the highest point of the lowest one or two, with the height of its centre held and springs that keep its bonds from stretching far, which can raise it. A point whose layer then moved by over 0.8 Å is passed over, so the easiest way in may be lower. It lay 3.2 Å from the slab, and at -0.71 eV against the free molecule in rev-vdW-DF2. So no clear barrier over the gas was seen, but the potential may hide one further in.", "in_rev-vdW-DF2": {"bonded": "Ni to 1 Ni and 3 Si; N to 1 Si (×2)", "bonded_on_the_clean_face": "Ni to 3 Si; N to 1 Si (×2)", "bonds_to_the_slab_Å": {"Ni1–Si(s)": [2.18, 2.26, 2.48], "Ni1–Ni(s)": [2.75], "N12–Si(s)": [1.86], "N27–Si(s)": [1.81]}, "own_bonds_Å": {"Ni1–N6": 1.96, "C2–N6": 1.46, "N6–C7": 1.31, "C7–C8": 1.5, "C7–N12": 1.36, "N12–C13": 1.46, "Ni1–N21": 1.98, "C17–N21": 1.46, "N21–C22": 1.31, "C22–C23": 1.51, "C22–N27": 1.38, "N27–C28": 1.47}, "bader_charge_e": -1.34, "bader_charges_e": {"Ni1": 0.01, "C2": 0.33, "N6": -1.12, "C7": 1.03, "C8": 0.02, "N12": -1.39, "C13": 0.33, "C17": 0.32, "N21": -1.12, "C22": 1.01, "C23": 0.01, "N27": -1.41, "C28": 0.31}, "work_function_eV": {"the_layer_alone": 4.91, "with_it": 3.4}, "to_the_nearest_spectators_Å": ["H25–H(l) 2.47", "H15–H(l) 2.61", "C7–H(l) 2.61"], "structure_Å": "Ni1 0.00 0.00 0.92; C2 1.34 -1.57 3.07; H3 1.07 -1.40 4.13; H4 2.32 -2.07 3.02; H5 0.60 -2.24 2.62; N6 1.33 -0.31 2.32; C7 2.21 0.62 2.61; C8 3.12 0.48 3.80; H9 3.49 -0.55 3.88; H10 2.57 0.71 4.73; H11 3.98 1.15 3.73; N12 2.27 1.73 1.82; C13 2.93 2.92 2.36; H14 2.74 3.01 3.44; H15 2.49 3.81 1.88; H16 4.02 2.93 2.18; C17 -2.03 0.69 2.83; H18 -3.03 0.97 2.43; H19 -1.36 1.54 2.67; H20 -2.12 0.51 3.91; N21 -1.50 -0.48 2.12; C22 -2.01 -1.65 2.39; C23 -3.11 -1.80 3.42; H24 -2.72 -1.67 4.44; H25 -3.59 -2.78 3.35; H26 -3.87 -1.03 3.25; N27 -1.55 -2.80 1.77; C28 -1.59 -4.03 2.58; H29 -1.37 -3.81 3.63; H30 -0.81 -4.72 2.21; H31 -2.56 -4.56 2.51; Ni(s) -0.60 -1.28 -1.43; Si(s) -1.42 0.86 -0.61; Si(s) 1.63 1.68 0.08; Si(s) 1.43 -0.94 -0.43; Si(s) -1.22 -3.03 0.01; H(l) -4.69 -3.33 1.21; H(l) 3.08 6.30 1.41; H(l) 4.51 0.16 1.48"}, "run_times": ["a search for a fragment's layers with the learned potential PET-MAD (157 atoms): 5,716 s on 16 vCPUs (Intel Xeon).", "anneals by molecular dynamics, and relaxations with a learned potential, and not DFT (124 atoms): 100 s on one shared H100.", "relaxations with a learned potential, and not DFT, 2 runs (124 to 155 atoms): 1 s each on one shared H100.", "rev-vdW-DF2 relaxation of a slab in our DFT code, 7 runs (124 to 155 atoms): 77 to 656 s each on 16 vCPUs (AMD EPYC, Intel Xeon).", "rev-vdW-DF2 single point on a slab in our DFT code, with a search for lower electronic states, 6 runs (124 to 155 atoms): 44 to 907 s each on 16 vCPUs (AMD EPYC, Intel Xeon).", "a search for a fragment's poses with the learned potential PET-MAD (151 atoms): 2,340 s on 16 vCPUs (Intel Xeon).", "a search for a fragment's poses among spectators with the learned potential PET-MAD (155 atoms): 2,159 s on 16 vCPUs (Intel Xeon).", "r²SCAN+rVV10 single point on a slab in our DFT code, with a search for lower electronic states, 3 runs (124 to 155 atoms): 222 to 590 s each on 16 vCPUs (AMD EPYC, Intel Xeon).", "optB88-vdW single point on a slab in our DFT code, with a search for lower electronic states, 3 runs (124 to 155 atoms): 89 to 179 s each on 16 vCPUs (Intel Xeon).", "RPBE single point on a slab in our DFT code, with a search for lower electronic states, 3 runs (124 to 155 atoms): 52 to 140 s each on 16 vCPUs (AMD EPYC, Intel Xeon).", "rev-vdW-DF2 force constants of an adsorbate by finite differences in our DFT code, 6 runs (155 atoms): 713 to 3,315 s each on 16 vCPUs (AMD EPYC, Intel Xeon).", "rev-vdW-DF2 relaxation with a molecule's height held in our DFT code, with the learned potential PET-MAD choosing the steps, 2 runs (155 atoms): 504 to 541 s each on 16 vCPUs (AMD EPYC).", "rev-vdW-DF2 single point on a slab in our DFT code, with a search for lower electronic states (155 atoms): 384 s on 32 vCPUs (AMD EPYC).", "r²SCAN+rVV10 single point on a slab in our DFT code, with a search for lower electronic states (155 atoms): 504 s on 32 vCPUs (AMD EPYC).", "optB88-vdW single point on a slab in our DFT code, with a search for lower electronic states (155 atoms): 403 s on 32 vCPUs (Intel Xeon).", "RPBE single point on a slab in our DFT code, with a search for lower electronic states (155 atoms): 277 s on 32 vCPUs (AMD EPYC)."]}